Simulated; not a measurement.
{"material": "amorphous Sb₄₁Te₃₀S₂₉", "family": "selector and phase-change alloys", "design": {"base": "Sb", "second": "S", "second_percent": 29, "third": "Te", "third_percent": 30, "fourth": null, "fourth_percent": 0}, "nominal_atomic_percent": {"S": 29.0, "Sb": 41.0, "Te": 30.0}, "method": "One cell of this glass, which learned potentials quenched from the melt and DFT then relaxed. One cell's values scatter about the glass's. The melts were cooled under a load, which was chosen to bring six trial glasses near their measured densities. So fast a quench leaves more disorder than a real glass has, and the composition may really crystallise or unmix. VASP then calculated the cells in r²SCAN+rVV10 at one k-point, without spin. A cell counts as relaxed if no force is over 0.15 eV/Å. A learned potential proposes how the ions follow a strain or a field, and directions in which it slides are pinned. That can leave one cell's modulus a fifth too high. The moduli are Voigt's averages, an upper bound. Neighbours are counted within 0.4 Å of the sum of their covalent radii but not across four-membered rings, and their means are over the atoms. The mean bond length averages each kind of bond's median. The formation energy is from the elements' crystals and molecules, whose runs had their own cutoff and k-meshes, with no correction. The electrons' responses are plain r²SCAN's. The spectrum is of independent electrons on a finer mesh, with the empty bands raised by HSE06's shift. Tauc's line is fitted where α is 100,000 to 400,000 per cm. The index is at 1550 nm, from that spectrum alone. The index leaves out the defects' absorption, below the Tauc gap or under 0.25 eV in r²SCAN. A nearly gapless cell's index can be a fifth from the others'.", "check_against_measurements": {"summary": "Against measurements on chalcogenide films and glasses, this method's mean error, and its root-mean-square error in a change, were: density 3% low and 4% (32 cases, and 1 with no value); Young's modulus 14% low and 20% (32 cases); index 7% high and 11% (18 cases); dielectric constant κ 4% high and 24% (8 cases, and 2 with no value); Tauc gap 22% low and 29% (27 cases). Over amorphous materials of all sorts, they were 1% high and 2% for 50 bond lengths, and 1% high and 13% for 53 coordination numbers. Between like materials the Tauc gap did no better than predicting no change. There were too few cases to judge dielectric constant κ. No formation energy or thermal conductivity was compared.", "properties": {"density": {"bar": "met", "least_change_taken_as_resolved": "10%"}, "Young's modulus": {"bar": "missed, with an error in a change of 20%, against a bar of 13% and 44% for predicting no change", "least_change_taken_as_resolved": "22%"}, "refractive index": {"bar": "missed, with an error in a change of 11%, against a bar of 3.5% and 22% for predicting no change", "least_change_taken_as_resolved": "13%"}, "mean bond length": {"bar": "missed, with an error in a change of 2.7% among films, against a bar of 2% and 22% for predicting no change", "least_change_taken_as_resolved": "4%"}, "mean coordination number": {"bar": "missed, with an error in a change of 13% (15% among films), against a bar of 10% and 69% for predicting no change", "least_change_taken_as_resolved": "17%"}}, "failed": {"Tauc gap, between like materials": "an error in a change of 29%, against a bar of 9% and 24% for predicting no change"}}, "atoms_in_the_cell": {"S": 28, "Sb": 40, "Te": 29}, "density_g_per_cm3": 5.151, "youngs_modulus_gpa": 18.349, "mean_coordination": 2.577, "mean_bond_length_angstrom": 2.711, "formation_energy_ev_per_atom": -0.107, "refractive_index": 4.023, "tauc_gap_ev": 0.898, "bulk_modulus_gpa": 17.35, "shear_modulus_gpa": 6.931, "hse06_gap_between_levels_at_gamma_ev": 0.846, "failures": ["It gave no response to a field. The electrons didn't reach self-consistency."], "structure_from_the_learned_potential": {"cubic_cell_side_angstrom": 14.38, "positions_angstrom": {"S": [[11.722, 6.341, 3.906], [1.709, 1.689, 1.409], [1.435, 10.274, 10.09], [10.526, 0.705, 11.815], [7.228, 5.158, 12.358], [12.506, 2.58, 2.142], [6.73, 1.129, 13.266], [10.763, 9.858, 3.983], [6.616, 2.839, 9.713], [0.316, 8.093, 3.481], [0.575, 4.137, 3.981], [12.736, 6.053, 0.7], [3.343, 4.312, 8.401], [8.512, 11.387, 8.366], [10.606, 5.064, 6.623], [7.294, 8.687, 13.046], [13.616, 0.688, 4.948], [4.382, 10.139, 0.213], [11.886, 12.221, 6.564], [6.517, 7.662, 4.632], [3.373, 5.95, 4.072], [13.735, 3.276, 7.448], [3.43, 13.92, 13.63], [9.788, 8.577, 10.398], [2.26, 6.707, 10.713], [7.598, 10.817, 1.763], [12.068, 12.548, 3.003], [8.598, 12.841, 4.78]], "Sb": [[6.79, 8.573, 1.104], [3.428, 11.858, 8.807], [5.677, 5.017, 10.399], [8.081, 13.594, 9.422], [12.03, 1.537, 10.092], [1.809, 3.553, 10.251], [7.389, 13.113, 13.857], [2.867, 10.477, 12.403], [9.649, 7.79, 12.726], [12.897, 3.073, 4.813], [12.458, 5.202, 8.178], [11.022, 13.84, 4.95], [0.877, 8.064, 9.186], [7.738, 10.081, 10.46], [12.897, 10.797, 4.852], [14.074, 14.111, 2.242], [12.962, 10.241, 12.202], [0.383, 0.305, 7.281], [5.38, 11.99, 1.798], [0.149, 6.531, 13.445], [12.519, 8.021, 2.222], [11.632, 1.446, 13.969], [4.285, 2.134, 7.735], [3.028, 8.555, 1.6], [8.656, 4.068, 8.097], [10.396, 7.837, 5.374], [6.717, 10.977, 6.299], [7.543, 0.635, 5.224], [4.202, 3.694, 3.488], [3.26, 13.164, 4.737], [8.37, 3.026, 11.996], [1.416, 1.052, 13.409], [0.16, 3.738, 1.503], [4.828, 6.479, 6.069], [7.939, 5.757, 3.876], [8.029, 2.016, 1.543], [4.671, 0.574, 11.793], [4.187, 7.9, 11.786], [14.302, 6.778, 5.502], [9.29, 12.192, 11.738]], "Te": [[13.519, 3.298, 12.598], [5.379, 13.349, 7.141], [9.191, 7.306, 1.821], [13.696, 13.385, 13.876], [9.821, 3.749, 0.007], [4.518, 10.561, 4.199], [9.414, 2.463, 3.957], [2.224, 0.732, 9.71], [10.093, 0.727, 8.05], [2.144, 8.252, 6.591], [10.749, 10.155, 13.966], [9.555, 13.924, 1.077], [12.76, 7.494, 11.448], [5.651, 0.485, 3.146], [11.72, 11.245, 9.862], [0.681, 9.215, 0.106], [7.264, 6.521, 8.445], [6.307, 4.681, 1.814], [13.566, 13.332, 10.047], [10.508, 4.393, 10.29], [5.974, 3.727, 5.747], [3.783, 6.483, 14.21], [12.602, 8.63, 7.029], [1.313, 12.043, 6.59], [4.925, 9.526, 8.104], [3.61, 3.355, 12.424], [2.402, 1.679, 5.687], [5.246, 11.916, 11.264], [1.703, 12.157, 2.469]]}}, "structure_relaxed_by_dft": {"cubic_cell_side_angstrom": 14.506, "positions_angstrom": {"S": [[11.867, 6.41, 3.882], [1.858, 1.704, 1.479], [1.497, 10.282, 10.154], [10.663, 0.728, 11.944], [7.311, 5.153, 12.46], [12.684, 2.395, 2.152], [6.719, 1.258, 13.516], [11.015, 9.976, 3.796], [6.761, 2.872, 9.771], [0.375, 8.201, 3.458], [0.482, 4.078, 4.095], [12.902, 5.965, 0.75], [3.387, 4.345, 8.485], [8.542, 11.479, 8.514], [10.614, 5.245, 6.696], [7.316, 8.784, 13.206], [13.477, 0.79, 5.26], [4.45, 10.229, 0.125], [11.911, 12.215, 6.547], [6.458, 7.683, 4.632], [3.319, 5.92, 4.077], [13.843, 3.631, 7.455], [3.553, 14.112, 13.704], [9.792, 8.63, 10.564], [2.315, 6.736, 10.721], [7.617, 10.917, 1.809], [12.262, 12.788, 3.032], [8.601, 12.908, 4.868]], "Sb": [[6.797, 8.683, 1.14], [3.562, 11.791, 8.822], [5.775, 5.033, 10.478], [8.125, 13.712, 9.544], [12.177, 1.378, 10.175], [1.829, 3.616, 10.32], [7.458, 13.37, 13.931], [2.873, 10.53, 12.475], [9.649, 7.831, 12.879], [12.894, 3.214, 5.067], [12.379, 5.422, 8.318], [11.047, 13.933, 5.039], [0.905, 8.103, 9.234], [7.795, 10.21, 10.623], [13.09, 10.973, 4.775], [14.361, 14.272, 2.397], [13.004, 10.298, 12.375], [0.437, 0.375, 7.317], [5.45, 12.155, 1.698], [0.121, 6.452, 13.548], [12.732, 8.032, 2.147], [11.787, 1.584, 14.143], [4.283, 2.156, 7.799], [3.082, 8.649, 1.525], [8.755, 4.021, 8.195], [10.542, 8.02, 5.228], [6.812, 11.057, 6.333], [7.558, 0.595, 5.269], [4.242, 3.701, 3.505], [3.205, 13.129, 4.715], [8.44, 2.988, 12.152], [1.553, 1.131, 13.594], [0.169, 3.681, 1.63], [4.772, 6.476, 6.047], [7.961, 5.826, 3.904], [8.125, 2.048, 1.602], [4.726, 0.659, 11.83], [4.215, 7.951, 11.819], [14.48, 6.905, 5.481], [9.362, 12.392, 11.849]], "Te": [[13.73, 3.359, 12.691], [5.416, 13.384, 7.169], [9.23, 7.467, 1.931], [13.898, 13.646, 14.163], [9.873, 3.839, 0.037], [4.63, 10.689, 4.2], [9.464, 2.478, 4.064], [2.23, 0.785, 9.909], [10.139, 0.673, 8.162], [2.189, 8.393, 6.629], [10.816, 10.157, 14.161], [9.661, 14.116, 1.059], [12.847, 7.557, 11.615], [5.708, 0.469, 3.148], [11.825, 11.271, 9.982], [0.712, 9.212, 0.058], [7.298, 6.457, 8.435], [6.342, 4.767, 1.84], [13.688, 13.342, 10.157], [10.586, 4.372, 10.382], [5.975, 3.718, 5.788], [3.85, 6.572, 14.263], [12.735, 8.747, 6.956], [1.227, 12.193, 6.655], [5.072, 9.494, 8.178], [3.669, 3.393, 12.503], [2.432, 1.702, 5.716], [5.194, 12.058, 11.331], [1.739, 12.117, 2.425]]}}, "run_times": ["melt and quench on a learned NEP in LAMMPS, and an anneal on PET-MAD-S 1.6, 6 runs (97 to 103 atoms): 1,112 to 1,325 s each on 4 vCPUs (AMD EPYC).", "r²SCAN+rVV10 relaxation in VASP, 6 runs (97 to 103 atoms): 553 to 2,649 s each on 16 vCPUs (AMD EPYC, Intel Xeon).", "r²SCAN response to a field in VASP, with no result, 2 runs: 8,145 to 10,188 s each on 16 vCPUs (AMD EPYC).", "r²SCAN+rVV10 elastic constants in VASP, 6 runs (97 to 103 atoms): 823 to 1,496 s each on 16 vCPUs (AMD EPYC, Intel Xeon).", "HSE06 levels in VASP, 4 runs (97 to 103 atoms): 168 to 231 s each on 16 vCPUs (AMD EPYC, Intel Xeon).", "r²SCAN optical spectrum in VASP, 4 runs (97 to 103 atoms): 453 to 1,005 s each on 16 vCPUs (AMD EPYC, Intel Xeon).", "r²SCAN response to a field in VASP, 2 runs (97 to 103 atoms): 1,130 to 2,507 s each on 16 vCPUs (AMD EPYC, Intel Xeon).", "r²SCAN+rVV10 force constants in VASP, 2 runs (97 to 103 atoms): 724 to 726 s each on 16 vCPUs (AMD EPYC)."]}